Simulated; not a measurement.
{"formula": "Sc(ClO4)2(OH)·H2O", "space_group": "P2_1/c", "property": "orbital make-up of the electronic states", "method": {"name": "r²SCAN+rVV10, with Löwdin's projections of the states", "program": "our DFT code", "known_error": "In our tests on 61 crystals, our DFT code and VASP agreed within 0.05 eV on a centre and 1 point on a share nine times in ten, but another choice of orbitals often changes a share by 10 to 60% of itself, and typically moves a centre by 0.1 eV, or by 0.3 for an early metal's d and 0.7 for a metal's p."}, "notes": ["Our DFT code projects the states on free atoms' orbitals, made orthogonal by Löwdin's method, and our own script averages over energy, so counts and shares are approximate.", "A shell's centre is the mean energy of the middle 80% of its filled states, over all its element's atoms, and its marks are the means around their 10% and 90% points. Its count includes its share of the bonds, so a formally empty shell has one too.", "What a shell has below the lowest energy that is counted, as in the 2s bands of N, O and F, is left out, so its count can be short.", "Energies are from the valence-band top, and states are counted down to −12 eV. A shell may have gaps between its marks, so its centre is a mean and needn't be a level. Weight in a distant band can pull a mark far out, and the centre too.", "The shares of the highest filled and the lowest empty state are means over any states that are degenerate with them. Those within 0.3 eV can differ, since a flatter band nearby can outweigh that state.", "The rest of the states lies in shells that aren't named, such as most elements' outer s, or in no orbital, as between the atoms. Most metals' empty p shells aren't projected on, so their neighbours' counts and shares take in part of that weight.", "The d shell of Sc is wide enough to take in part of the neighbours' states, so its weight in the filled states can be too high.", "The remaining notes are on the crystal's structure and ground state.", "The gap in r²SCAN+rVV10 is typically 20 to 30% too narrow, by our tests."], "caution": "The crystal's structure or ground state is in some doubt; see the notes after the results.", "values": {"filled_shells": {"Sc 3d": {"electrons_per_atom": 1.1, "centre_eV": -3.33, "lower_mark_eV": -8.1, "upper_mark_eV": -0.8}, "H 1s": {"electrons_per_atom": 0.3, "centre_eV": -6.52, "lower_mark_eV": -8.3, "upper_mark_eV": -4.5}, "Cl 3p": {"electrons_per_atom": 1.4, "centre_eV": -7.36, "lower_mark_eV": -8.1, "upper_mark_eV": -5.0}, "O 2p": {"electrons_per_atom": 4.7, "centre_eV": -2.86, "lower_mark_eV": -7.4, "upper_mark_eV": -0.3}}, "shares_within_0.3_eV_of_the_valence_band_top_percent": {"O 2p": 99, "Sc 3d": 1, "the rest": 1}, "shares_within_0.3_eV_of_the_conduction_band_bottom_percent": {"Sc 3d": 88, "O 2p": 5, "Cl 3p": 2, "H 1s": 2, "the rest": 4}, "shares_of_the_highest_filled_state_percent": {"O 2p": 99, "the rest": 1}, "shares_of_the_lowest_empty_state_percent": {"Sc 3d": 86, "O 2p": 6, "Cl 3p": 2, "H 1s": 1, "the rest": 5}}, "structure": {"cell": {"a": 8.76, "b": 7.126, "c": 14.208, "beta": 124.21}, "sites": [["Sc", "4e", 0.217, 0.0291, 0.0837], ["H", "4e", 0.0217, 0.7757, 0.5796], ["H", "4e", 0.2813, 0.5748, 0.4178], ["H", "4e", 0.2979, 0.743, -0.0138], ["Cl", "4e", 0.1285, 0.1284, 0.7175], ["Cl", "4e", 0.5011, 0.0979, 0.6391], ["O", "4e", 0.0126, 0.6513, 0.5487], ["O", "4e", 0.0321, 0.2092, 0.7613], ["O", "4e", 0.0065, 0.0358, 0.6106], ["O", "4e", 0.2237, 0.217, 0.1989], ["O", "4e", 0.2869, 0.6214, 0.4846], ["O", "4e", 0.273, 0.0036, 0.7985], ["O", "4e", 0.3656, 0.5461, 0.1009], ["O", "4e", 0.3634, 0.56, 0.8835], ["O", "4e", 0.4093, 0.224, 0.0835], ["O", "4e", 0.4103, 0.6267, 0.7379]], "relaxed_in": "r²SCAN+rVV10", "starting_structure": "a calculated one from the Materials Project"}, "ground_state": {"method": "r²SCAN+rVV10", "program": "our DFT code", "energy_above_hull_meV_per_atom": 70, "magnetic_order": "none"}, "notes_on_the_results": {"notes": ["The remaining notes are on the crystal's structure and ground state.", "The crystal's relaxation moved far from the starting structure."]}, "run_times": {"this_property": ["Our DFT code, r²SCAN+rVV10 single point with density of states (64 atoms, 36 k-points, 280-point k-mesh for the density of states): 6.6 min on 16 vCPUs (AMD EPYC)."]}}